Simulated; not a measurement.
{"film": "amorphous In–Ga–Zn oxide (In:Ga:Zn = 4:1:1)", "defect": "one added H", "method": "Plane-wave PAW DFT in VASP 6.6.1, with the potentials In_d, Ga_d_GW, Zn, O and H, at 450 eV, in a periodic amorphous cell of about 72 metal atoms, made self-consistent at the one k-point (¼, ¼, ¼). Each run begins with a rough one in PBEsol, which in a charged cell gives a BRMIX warning, as it starts from neutral atoms. Every run is a single point at a structure that r²SCAN relaxed in our DFT code, in a cell that a learned potential had quenched. A defect's structure is a minimum from a search about one site. It needn't be the lowest there, nor its charge the stable one. The cell has one defect for about 100 O, and a uniform background cancels any charge. Its O are matched to the perfect film's by the least movement, which also names any vacant site, and a distance from the defect is from the nearest of that site and its H. r²SCAN and LAK are meta-GGAs, and HSE06 is a screened hybrid. A quadrupole coupling, as NMR sees it, is C_Q = eQV_zz/h, where V_zz is the largest principal value in size of the electric field gradient at the nucleus, with the atoms at rest and no spin. η is that tensor's asymmetry, from 0 to 1, and near 1 the sign of C_Q means little. Q is 2.85783 for ²H, −25.58 for ¹⁷O, 772 for ¹¹⁵In, 107 for ⁷¹Ga and 122 for ⁶⁷Zn, in mb (Pyykkö, Mol. Phys. 116, 1328, 2018), the last good to 8%. The cores are frozen, so their polarisation is left out. The atoms described are any H, any hydroxyl's O, the nearest metal to any H on metal and, where electrons are trapped, the nearby metal or pair of metals whose spheres gain most s electrons in r²SCAN. Beside an H, those must also match the metals that hold the electrons in our DFT code. If that leaves no O or no metal, the most changed one is added, which is that within 4 Å whose 1s level the defect moves most, up or down. In, Ga and Zn count as bonded to O within 2.65, 2.35 and 2.5 Å, and to H within 2.45, 2.2 and 2.25, and H to O within 1.3.", "film's_making": "The film is modelled by 7 cubic, periodic and stoichiometric cells of 174 atoms, with no surface and no hydrogen of their own. A learned potential cooled each from a melt, at 10 K/ps from 1,900 to 700 K, at no pressure. 1 more of this film's cells was dropped for beginning to crystallise. r²SCAN relaxed the cells to zero pressure, though a cube keeps a shear stress of about 1 GPa, and aged them: it put a vacancy (neutral, and +2) or a proton at each O, or a hydride beside each metal atom, relaxed, undid that and relaxed again, and kept any form that was over 0.04 eV lower with no O–O or metal–metal bond. A wider search can still find lower ones. A sputtered or ALD film isn't made so, and its structure may differ.", "known_errors": "Against PySCF's r²SCAN with all electrons in 11 small molecules, the gradients at In, Ga and Zn were on average 10 to 12% too small with the usual potentials, and 2 to 4% with semicore ones, which free the next s and p shells. With either they were about 4% too small at O, and 3% too large at H. In four cells of amorphous InGaZnO₄, semicore potentials raised In's by 10%, Ga's by 9% and Zn's by 4%. No value here is corrected for that. In five defects' cells with the usual potentials, a cutoff of 600 eV or four k-points moved an element's in r²SCAN by under 1% on average. No larger cell was tried, and no second code has repeated a film.", "lab_check": "Against seven measured couplings of Zn, Ga and O in crystalline oxides and hydroxides, r²SCAN's median miss was 20%, which misses our bar of 15%, LAK's 20% and HSE06's 18%. r²SCAN's were 20 to 26% too small at three Ga, 43% at the one Zn, and up to 17% too large at three O. With semicore potentials, which we tried afterwards, its median miss was 18%. We found none at In or H, or in a film.", "series": "Quadrupole couplings: added H atoms in amorphous In–Ga–Zn oxide (In:Ga:Zn = 4:1:1)", "cell": {"name": "cell 4, site 98", "atoms_with_no_defect": "In48 Ga12 Zn12 O102", "side_Å": 13.05, "film's_density_g/cm³": 6.37}, "charge": "−1", "hydrogen_is": "H on metal", "atoms_within_4_Å_of_the_defect_or_described_below,_by_their_numbers_in_this_cell,_xyz_in_Å": "H 174: 0.00 0.00 0.00; In 37: -0.50 1.75 0.40; In 27: -0.15 -0.41 -2.11; O 73: 1.07 1.31 -1.70; O 132: -1.62 -1.76 -0.48; In 12: -1.65 -0.85 1.60; O 147: 0.35 -1.81 1.73; In 7: 1.57 -2.02 0.09; O 110: -2.48 0.79 0.41; O 95: 2.68 -0.20 0.67; O 76: -0.80 0.86 2.65; O 98: 1.35 2.51 1.22; O 77: 1.53 -1.76 -2.05; Zn 61: 2.87 0.77 -1.08; O 90: -2.09 0.32 -2.44; Zn 62: 2.39 1.04 2.13; O 135: -1.19 2.99 -1.42; In 25: -3.38 -0.76 -1.10; O 141: 0.36 -3.73 -0.74; Ga 55: -1.37 -3.60 0.08", "about_this_form": ["This form came from a search for H on metal, which usually isn't the lowest at this charge: in r²SCAN a hydroxyl beside a metal–metal bond is often lower.", "The film doesn't go back once this defect is undone, so its changes include a lasting rearrangement."], "nuclei": [{"nucleus": "²H of atom 174", "is": "an H on metal", "neighbours_(and_how_many_O_each_metal_has)": "In at 1.86 Å (5 O), In at 2.16 Å (6 O), In at 2.45 Å (6 O); nearest O at 2.40 and 2.44 Å", "C_Q_MHz": {"r²SCAN": 0.037, "LAK": 0.038, "HSE06": 0.038}, "η": {"r²SCAN": 0.48, "LAK": 0.48, "HSE06": 0.48}}, {"nucleus": "¹⁷O of atom 132", "is": "the most changed O within 4 Å", "neighbours_(and_how_many_O_each_metal_has)": "Ga at 1.93 Å (5 O), In at 2.12 Å (6 O), In at 2.27 Å (6 O), In at 2.58 Å (6 O)", "from_the_defect_Å": 2.44, "in_the_perfect_film": "Ga at 1.97 Å (5 O), In at 2.15 Å (6 O), In at 2.30 Å (6 O), In at 2.35 Å (7 O)", "moved_from_there_Å": 0.14, "in_the_perfect_film_in_r²SCAN": {"C_Q_MHz": 2.3, "η": 0.4}, "C_Q_MHz": {"r²SCAN": -2.34, "LAK": -2.23, "HSE06": -2.45}, "η": {"r²SCAN": 0.4, "LAK": 0.43, "HSE06": 0.34}}, {"nucleus": "¹¹⁵In of atom 37", "is": "the nearest metal to an H on metal", "neighbours": "O at 2.16, 2.20, 2.20, 2.31 and 2.44 Å; H at 1.86 Å; nearest metal In at 3.09 Å", "from_the_defect_Å": 1.86, "in_the_perfect_film": "O at 2.12, 2.15, 2.16, 2.20, 2.32 and 2.44 Å; nearest metal In at 3.17 Å", "moved_from_there_Å": 0.1, "in_the_perfect_film_in_r²SCAN": {"C_Q_MHz": 269, "η": 0.15}, "C_Q_MHz": {"r²SCAN": 261, "LAK": 262, "HSE06": 274}, "η": {"r²SCAN": 0.7, "LAK": 0.69, "HSE06": 0.68}}], "other_atoms_within_4_Å": {"columns": "the atom (and its neighbours), its distance from the defect in Å, C_Q in MHz in the perfect film in r²SCAN, the same here in r²SCAN, LAK and HSE06, and η here in r²SCAN", "rows": ["In 27 (6 O and 1 H, was 6 O) 2.16 159 -160 -159 -168 0.88", "O 73 (In2Zn) 2.40 4.52 3.84 3.57 4.04 0.21", "In 12 (6 O and 1 H, was 7 O) 2.45 157 -139 -138 -145 0.76", "O 147 (In3) 2.53 4.99 4.52 4.16 4.75 0.43", "In 7 (5 O) 2.56 275 -264 -262 -278 0.96", "O 110 (In3Zn) 2.64 3.93 3.24 3.03 3.36 0.15", "O 95 (In2Zn2) 2.77 2.17 2.40 2.27 2.45 0.90", "O 76 (In3Ga) 2.90 -3.12 -3.15 -3.04 -3.22 0.81", "O 98 (In3Zn) 3.10 1.50 1.83 1.73 -1.93 0.93", "O 77 (In3Ga) 3.11 2.96 -2.94 -2.82 -3.09 0.71", "Zn 61 (4 O) 3.16 -15.5 7.7 7.9 7.9 0.84", "O 90 (In2Ga) 3.23 4.95 5.09 4.78 5.26 0.45", "Zn 62 (4 O) 3.37 -20.3 -21.1 -21.5 -21.9 0.62", "O 135 (In3Ga) 3.52 2.29 2.22 2.08 2.30 0.53", "In 25 (6 O) 3.63 188 195 193 206 0.68", "O 141 (In2Ga2) 3.82 -2.36 -2.35 -2.29 -2.39 0.83", "Ga 55 (5 O) 3.85 -11.5 8.1 8.2 8.2 0.81"]}, "run_times": ["r²SCAN ground state, with core levels and field gradients, in VASP, 2 runs (174 to 175 atoms): 749 to 906 s each on 16 vCPUs (AMD EPYC).", "LAK ground state, with core levels and field gradients, in VASP (175 atoms): 937 s on 16 vCPUs (AMD EPYC).", "HSE06 ground state, with core levels and field gradients, in VASP (175 atoms): 3,015 s on 16 vCPUs (AMD EPYC)."]}